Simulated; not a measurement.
{"formula": "Sc6WO12", "space_group": "R-3", "property": "point defect", "of": {"defect": "O vacancy", "site": ["O", "18f", 0.0242, 0.2169, 0.3945]}, "method": {"name": "HSE06 supercell at one k-point, with the atoms held where r²SCAN left them after a search in PBEsol, and corrected for its size", "program": "VASP 6.6.1, with our DFT code for the band gap and the permittivities, and pydefect 0.10.1 for the correction", "known_error": "Seven anion vacancies' levels were 0.5 eV from measured ones on average."}, "notes": ["The remaining notes are on the crystal's structure and ground state.", "In a wide-gap oxide of Ti, V, Nb, Ta, Mo or W, the gap in r²SCAN is typically 0 to 15% below the measured edge of absorption, by our tests."], "caution": "Some of these results are doubtful; see the notes after them.", "structure": {"cell": {"a": 9.242, "c": 8.728}, "sites": [["Sc", "18f", 0.0331, 0.2498, 0.639], ["W", "3a", 0, 0, 0], ["O", "18f", 0.0243, 0.1848, 0.8796], ["O", "18f", 0.0242, 0.2169, 0.3945]], "relaxed_in": "r²SCAN", "starting_structure": "a calculated one from the Materials Cloud three-dimensional crystals database, as copied in the data set Massive Atomic Diversity"}, "values": {"stable_charges": null, "transition_levels": null}, "ground_state": {"method": "r²SCAN", "program": "our DFT code", "energy_above_hull_meV_per_atom": 0, "magnetic_order": "none"}, "notes_on_the_results": {"notes": ["Charges from +2 to 0 were calculated, in a supercell of 114 atoms whose images lie 11.1 Å apart. There, at one mean-value k-point, away from Γ, VASP relaxed six defect structures with PBEsol, and then, with r²SCAN, the best at each charge that the defect held. A relaxation stops, often at its first step in the second functional, once it is predicted to gain under 4 meV more in the first or 8 meV in the second, and that gain is counted. One that runs out of steps may have up to 50 meV left. The size correction (after Kumagai and Oba) uses a static permittivity of 23 to 34 by axis. Of two sites it is on the one that is lowest at a charge of +2, by 0.07 eV in PBEsol. Its other charges were started only there, and on another site its levels may differ.", "VASP then ran HSE06 on three of the defect's structures and on the perfect cell, with the atoms held. Those are the states that were stable in r²SCAN or might become so, and the hybrid hasn't tested any other charge. The valence-band top is the perfect cell's highest level, moved by r²SCAN's step from its k-point to the true top, and the gap of 4.7 eV is HSE06's by our DFT code. These values leave out spin–orbit coupling, which narrows the ground state's gap by 0.07 eV.", "Its levels in HSE06 aren't settled, since not every run finished soundly.", "Counting from the valence-band top, the study from r²SCAN's energies, in the same gap, has (+2/+1) at 3.74 eV; (+1/0) not settled.", "These further numbers aren't settled. By HSE06's own states, at +2 and +1, (+2/+1) lies 0.98 eV below the conduction-band bottom."]}, "run_times": {"this_property": ["Our DFT code, HSE06 single point with band energies (19 atoms, 3×3×3 k-mesh, bands at 6 k-points): 71 s on 16 vCPUs (AMD EPYC).", "Our DFT code, r²SCAN single point with band energies (19 atoms, 100 k-points, bands at 4 k-points): 12 s on 4 vCPUs (AMD EPYC).", "Our DFT code, r²SCAN DFPT Γ-point phonons, permittivity and Born charges with their ground state (19 atoms, 54 k-points, further k-points of its own for the field's response): 31 s on 16 vCPUs (AMD EPYC).", "pydefect, finite-size charge corrections, 8 runs: 2 to 5 s each on 4 vCPUs, summing to 23 s.", "Its runs, timed or not, include those on the perfect crystal, and the semilocal search for the defect's structures."]}}